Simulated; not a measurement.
{"formula": "NaLiCeS3", "space_group": "P2_1/m", "property": "orbital make-up of the electronic states", "method": {"name": "r²SCAN, with Löwdin's projections of the states", "program": "our DFT code", "known_error": "In our tests on 61 crystals, our DFT code and VASP agreed within 0.05 eV on a centre and 1 point on a share nine times in ten, but another choice of orbitals often changes a share by 10 to 60% of itself, and typically moves a centre by 0.1 eV, or by 0.3 for an early metal's d and 0.7 for a metal's p."}, "notes": ["Our DFT code projects the states on free atoms' orbitals, made orthogonal by Löwdin's method, and our own script averages over energy, so counts and shares are approximate.", "A shell's centre is the mean energy of the middle 80% of its filled states, over all its element's atoms, and its marks are the means around their 10% and 90% points. Its count includes its share of the bonds, so a formally empty shell has one too.", "Energies are from the valence-band top, and states are counted down to −12 eV, or −17 for Ce 5d and S 3p. A shell may have gaps between its marks, so its centre is a mean and needn't be a level. Weight in a distant band can pull a mark far out, and the centre too.", "The shares of the highest filled and the lowest empty state are means over any states that are degenerate with them. Those within 0.3 eV can differ, since a flatter band nearby can outweigh that state.", "The rest of the states lies in shells that aren't named, such as most elements' outer s, or in no orbital, as between the atoms. Most metals' empty p shells aren't projected on, so their neighbours' counts and shares take in part of that weight.", "The d shell of Ce is wide enough to take in part of the neighbours' states, so its weight in the filled states can be too high.", "These states are calculated without spin–orbit coupling, which would split Ce 4f.", "The remaining notes are on the crystal's structure and ground state.", "r²SCAN leaves the 4f electron of trivalent Ce at the Fermi level, which can make an insulator a metal. A partly filled 4f shell has several states in r²SCAN, and a calculation can end in one that is up to 0.1 eV per atom above the lowest.", "The gap in r²SCAN is typically 20 to 30% too narrow, by our tests."], "caution": "The crystal's structure or ground state is in some doubt; see the notes after the results.", "values": {"filled_shells": {"Ce 5d": {"electrons_per_atom": 2.2, "centre_eV": null, "lower_mark_eV": null, "upper_mark_eV": -0.9}, "Ce 4f": {"electrons_per_atom": 1.0, "centre_eV": -0.73, "lower_mark_eV": -1.7, "upper_mark_eV": -0.3}, "S 3p": {"electrons_per_atom": 4.8, "centre_eV": -1.33, "lower_mark_eV": -2.5, "upper_mark_eV": -0.4}}, "shares_within_0.3_eV_of_the_valence_band_top_percent": {"S 3p": 85, "Ce 4f": 10, "Ce 5d": 3, "the rest": 2}, "shares_within_0.3_eV_of_the_conduction_band_bottom_percent": {"Ce 4f": 96, "S 3p": 2, "Ce 5d": 1, "the rest": 1}, "shares_of_the_highest_filled_state_percent": {"S 3p": 89, "Ce 4f": 9, "the rest": 2}, "shares_of_the_lowest_empty_state_percent": {"Ce 4f": 99}}, "structure": {"cell": {"a": 6.876, "b": 4.073, "c": 9.435, "beta": 91.73}, "sites": [["Na", "2e", 0.0872, 0.25, 0.1776], ["Li", "2e", 0.7928, 0.25, 0.4806], ["Ce", "2e", 0.4052, 0.25, 0.8109], ["S", "2e", 0.0842, 0.25, 0.6594], ["S", "2e", 0.4431, 0.25, 0.3345], ["S", "2e", 0.7246, 0.25, 0.0088]], "relaxed_in": "r²SCAN", "starting_structure": "a calculated one from the Alexandria database"}, "ground_state": {"method": "r²SCAN", "program": "our DFT code", "energy_above_hull_meV_per_atom": 37, "magnetic_order": "none"}, "notes_on_the_results": {"notes": ["Part of Ce 5d lies far down, among the s bands, which pull its lower mark down to −11.1 eV, and can pull its centre too, which comes out at −3.03 eV, so neither is given as a value.", "The remaining notes are on the crystal's structure and ground state.", "The crystal's relaxation moved far from the starting structure.", "Its Ce comes out tetravalent, with no moment, which is doubtful in a compound without N, O, F or Cl: in our tests Ce was trivalent in all 30 such compounds that had a gap and a measured structure, though most of their formulas ask for that. So the real crystal, if it exists, may have moments on Ce, and then a narrower gap or none, whatever the method's usual error."]}, "run_times": {"this_property": ["Our DFT code, r²SCAN single point with density of states (12 atoms, 72 k-points, 672-point k-mesh for the density of states): 12 s on 16 vCPUs (AMD EPYC)."]}}